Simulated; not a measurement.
{"formula": "MnC2O4·2H2O", "space_group": "C2/c", "property": "surface energy and band edges", "of": {"face": "(1 0 0)", "termination": "H, with O at 0.76 Å beneath it as cut"}, "method": {"name": "r²SCAN+U+rVV10 (U = 1.7 eV on Mn) on a slab, with HSE06 for the band edges that are marked so", "program": "dft", "known_error": "Magnets with a gap are untested, and on ten faces of other crystals ionisation energies were on average 0.8 eV too low in r²SCAN and 0.4 eV off in HSE06, and up to 1.7 and 1.1 too low. No slab in those tests had a U."}, "notes": ["The slab was started in the crystal's magnetic order, and no other was tried at the face.", "Layers, chains or molecules can stay where the learned potential left them, with forces under the limit, so the outer atoms' moves are unsure.", "The moments are sizes, for each element's outermost atoms, however deep those lie. Each is within a sphere whose radius is about 0.4 of its atom's shortest bond, so a change in that bond at the face changes the value by that alone.", "The cut isn't flat, but goes round some atoms.", "The cut breaks only hydrogen bonds, 7.5 H···O (1.78 Å) per nm², for the two new faces together.", "With a U, the d or f electrons at a face may have several states, and no other was sought.", "The slab is bare and stoichiometric. A learned potential (PET-OMat) chose its cut and starting positions, from which r²SCAN+U+rVV10 relaxed it, with its middle held. A reconstruction may have been missed.", "The remaining notes are on the crystal's structure and ground state.", "In our tests on oxides of divalent Mn or Ni, the gap in r²SCAN with a U was mostly too narrow, by up to 1.8 eV.", "r²SCAN+U+rVV10 can choose the wrong magnetic order, or give one to a crystal that really has none."], "values": {"surface_energy_J_per_m2": 0.31, "ionisation_energy_eV": 5.09, "electron_affinity_eV": 2.53, "ionisation_energy_hse06_eV": 5.84, "electron_affinity_hse06_eV": 2.03, "gap_at_face_eV": 2.56, "tensile_surface_stress_averaged_over_directions_N_per_m": 0.1, "outer_atoms_move_out_from_slab_middle_A": {"H": -0.05}, "moment_within_spheres_of_topmost_atoms_μB": {"Mn": 4.28}, "their_moment_within_spheres_in_the_crystal_μB": {"Mn": 4.28}}, "structure": {"cell": {"a": 11.062, "b": 5.664, "c": 9.366, "beta": 124.23}, "sites": [["Mn", "4e", 0, 0.0549, 0.25], ["H", "8f", 0.1774, 0.1636, 0.1474], ["H", "8f", 0.2236, 0.3822, 0.6508], ["C", "8f", 0.0513, 0.444, 0.8503], ["O", "8f", 0.0884, 0.3589, 0.4245], ["O", "8f", 0.0892, 0.2464, 0.9229], ["O", "8f", 0.1929, 0.0577, 0.2388]], "relaxed_in": "r²SCAN+U+rVV10 (U = 1.7 eV on Mn)", "starting_structure": "a measured one from the Crystallography Open Database", "slab": {"atoms": 260, "thickness_A": 22.9, "surface_cell": {"a": 11.33, "b": 10.95, "gamma": 121.2}}}, "ground_state": {"method": "r²SCAN+U+rVV10", "program": "dft", "energy_above_hull_meV_per_atom": 49, "magnetic_order": "antiferromagnetic"}, "notes_on_the_results": {"notes": ["The remaining notes are on the crystal's structure and ground state.", "Its volume ends 7% smaller than in the measured structure from which it began. The calculation leaves out thermal and zero-point expansion."]}, "run_times": {"this_property": ["The learned potential PET-OMat, first guess at the structure, which DFT may not use (52 atoms): 23 s on 4 vCPUs (AMD EPYC).", "The learned potential PET-OMat, screening and relaxations of candidate slabs, 6 runs: from 8 s (at most 96 atoms) to 13 min (at most 200 atoms, 8 faces) on 16 vCPUs, summing to 26 min.", "r²SCAN+U+rVV10 relaxation in a fixed cell, 12 runs (spin-polarised, cell with vacuum): from 79 s (104 atoms, 6 k-points, 13 steps) to 10 min (260 atoms, 4 k-points, 8 steps) on 16 vCPUs, summing to 36 min.", "r²SCAN+U+rVV10 single point, 23 runs (spin-polarised): from 10 s (52 atoms, 32 k-points) to 4.2 min (156 atoms, 8 k-points, cell with vacuum) on 16 vCPUs, summing to 33 min.", "r²SCAN+U+rVV10 single point with band energies, 7 runs (spin-polarised): from 14 s (52 atoms, 18 k-points, bands at 1 k-point) to 14 min (260 atoms, 4 k-points, bands at 14 k-points, cell with vacuum) on 16 vCPUs (Intel Xeon), summing to 39 min.", "HSE06 single point with band energies (52 atoms, 18 k-points, bands at 1 k-point, spin-polarised): 64 s on 16 vCPUs (AMD EPYC).", "HSE06 single point, 6 runs (4 k-points, spin-polarised, cell with vacuum): from 2.5 min (104 atoms) to 14 min (156 atoms) on 16 vCPUs, summing to 35 min.", "Together these used 45 vCPU-hours.", "These runs were for 6 cuts of its faces together."]}}